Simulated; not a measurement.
{"material": "amorphous B₄₇Al₃₃Si₂₀ oxynitride with 45% N", "nominal_atomic_percent": {"Al": 14.31, "B": 20.38, "N": 25.49, "O": 31.15, "Si": 8.67}, "how_its_cells_were_made": "The learned potential PET-MAD-S 1.6 cooled 6 melts of about 99 atoms (starting temperature 3400 to 4200 K) at 93 to 120 K/ps, with its pressure corrected to DFT's, to 45% of their starting temperature, and then to 300 K in a few ps. VASP, in r²SCAN+rVV10 without spin, then relaxed each glass's atoms and volume at 0 K. Springs kept the hot anions from pairing. So fast a quench leaves more disorder than a real glass has, and the composition may really crystallise or unmix.", "caution": "Some of these results are doubtful; see the notes after them.", "cells": 6, "density": {"method": "The volume that VASP's r²SCAN+rVV10 gave after the learned potential's quench.", "known_error": "It was 4% from the measured density (root mean square) in 45 oxide glasses and dense films.", "g_per_cm3": 2.5}, "thermal_conductivity": {"method": "Calculated by the harmonic theory of Allen and Feldman, in r²SCAN+rVV10 without spin, by our plane-wave PAW DFT code. That relaxed each cell's atoms again at its volume, to 0.003 eV/Å, and found its force constants by perturbation theory, at 500 eV and Γ. They were interpolated to 4×4×4 wavevectors, with the long-ranged forces of the Born charges. A mode's diffusivity sums its couplings to the others by the heat flux, and we gave that sum's delta function a Gaussian's standard deviation of 1.8 to 1.9 meV, which is four spacings of the lower half of the modes. The modes have Bose–Einstein statistics, and the structure is frozen at every temperature. Anharmonicity, the long free paths of sound waves, any electrons' heat and a film's interfaces are left out.", "known_error": "It usually reads low, and it failed its check on films. For about 55 bulk oxide glasses at room temperature, it gave a median 0.8 of the measured value, and 0.65 to 1.1 for eight in ten. About a quarter of those were measured as diffusivities, which we multiplied by our own heat capacities. For 19 oxide and nitride films the median was 0.8 too, but that range was 0.5 to 1.6, and it predicted the changes between one laboratory's films no better than assuming none. In–Zn and In–Ga–Zn oxides read 0.45 to 0.75, and no oxide of Hf or Zr could be checked. Other temperatures are nearly unchecked, and the cold values can be much lower still, as Si₃N₄'s was at 100 K.", "numerical_tests": "In tests on three to fourteen oxide cells each, other k-points, a higher cutoff or HSE06 moved the value at 300 K by under 2%. Twice the atoms moved Al₂O₃'s by 2%, and SiO₂'s by −1 ± 8%. VASP's force constants, with our own sum, agreed within 3% in two cells.", "at_300_k_w_per_m_k": 0.997, "its_standard_error_over_the_cells": 0.03, "by_cell_at_300_k_w_per_m_k": {"1": 0.905, "2": 1.06, "3": 1.08, "4": 0.977, "5": 0.982, "6": 0.981}, "thermal_diffusivity_at_300_k_mm2_per_s": 0.5, "by_temperature_w_per_m_k": {"100 K": 0.419, "150 K": 0.63, "200 K": 0.789, "250 K": 0.907, "300 K": 0.997, "400 K": 1.12, "500 K": 1.2, "600 K": 1.25}}, "minimum_thermal_conductivity": {"method": "Cahill and Pohl's formula, for comparison, with the speeds of sound from Voigt's averages of VASP's r²SCAN+rVV10 elastic constants. For those a learned potential proposed how the ions follow a strain.", "known_error": "For about 75 oxides and nitrides, the value at 300 K was a median 1.0 times the measured one, and 0.7 to 1.6 for eight in ten. Such cells' Young's moduli average about a fifth under the measured ones, so the speeds are probably a tenth low.", "longitudinal_and_transverse_speeds_km_per_s": [7.67, 4.35], "at_300_k_w_per_m_k": 1.4, "at_high_temperature_w_per_m_k": 1.8}, "thermodynamics": {"method": "Our harmonic sums over the same r²SCAN+rVV10 modes of our DFT code, at constant volume.", "known_error": "They weren't checked against measurements. They leave out anharmonicity, expansion, the glass transition and the configurational entropy.", "heat_capacity_j_per_g_k": {"100 K": 0.235, "150 K": 0.4, "200 K": 0.552, "250 K": 0.684, "300 K": 0.798, "400 K": 0.973, "500 K": 1.1, "600 K": 1.18}, "vibrational_entropy_at_300_k_j_per_k_and_mole_of_atoms": 11.3, "zero_point_energy_mev_per_atom": 116.0}, "vibrations": {"method": "Our sums over the same harmonic r²SCAN+rVV10 modes and Allen–Feldman diffusivities of our DFT code, with the cells pooled. A participation ratio is 1 where all atoms share a mode's energy equally.", "known_error": "They weren't checked against measurements. In four cells of various glasses, VASP's wavenumbers agreed within about 5 cm⁻¹ (root mean square). So small a cell describes the lowest band poorly, and overstates a localised mode's participation ratio.", "columns": ["per cent of the modes", "their mean diffusivity in mm²/s", "per cent of the conductivity at 300 K", "their mean participation ratio at Γ", "per cent of the infrared intensity at Γ, by the Born charges of every cell"], "by_wavenumber_per_cm": {"0 to 100": [2.7, 1.135, 11.0, 0.31, 0.1], "100 to 200": [9.7, 0.708, 24.2, 0.41, 0.6], "200 to 300": [11.1, 0.614, 22.2, 0.42, 1.7], "300 to 400": [11.0, 0.52, 16.7, 0.42, 3.1], "400 to 500": [9.6, 0.413, 10.0, 0.42, 4.2], "500 to 600": [8.8, 0.338, 6.4, 0.39, 5.7], "600 to 700": [9.6, 0.261, 4.3, 0.34, 7.2], "700 to 800": [8.0, 0.225, 2.5, 0.3, 8.1], "800 to 900": [6.3, 0.171, 1.2, 0.21, 10.0], "900 to 1000": [4.8, 0.128, 0.5, 0.16, 6.7], "1000 to 1100": [4.9, 0.134, 0.4, 0.14, 9.7], "1100 to 1200": [3.8, 0.133, 0.2, 0.12, 9.1], "1200 to 1300": [3.5, 0.182, 0.2, 0.12, 12.3], "1300 to 1400": [2.6, 0.205, 0.1, 0.1, 8.9], "1400 to 1500": [2.4, 0.225, 0.1, 0.08, 8.5], "1500 to 1600": [0.8, 0.102, 0.0, 0.05, 1.9], "1700 to 1800": [0.2, 0.037, 0.0, 0.02, 0.7], "1800 to 1900": [0.1, 0.039, 0.0, 0.02, 1.0], "1900 to 2000": [0.1, 0.05, 0.0, 0.02, 0.4]}}, "dielectric_response": {"method": "Perturbation theory in r²SCAN+rVV10 by our DFT code, on a shifted 2×2×2 mesh, with the ions' part from the harmonic modes at Γ. One soft mode can dominate that part in a cell, so these are medians over every cell.", "known_error": "These weren't themselves checked against measurements. In 356 oxide cells both constants were a median 2% above those of a method in VASP, whose static constant erred by about 25% against measured oxides. That one was 1.6 to 1.8 times too high for five of nine films with much La or Zr, and only 0.4 to 0.6 of the four highest measured constants, those of Nb₂O₅, SrTa₂O₆, LaLuO₃ and a bismuth borate.", "electronic_dielectric_constant": 3.0, "static_dielectric_constant": 6.35, "mean_born_charges_e": {"Al": 2.76, "B": 2.04, "N": -2.07, "O": -1.8, "Si": 3.2}}, "notes_on_the_results": {"caution": ["In these cells, as last relaxed in r²SCAN+rVV10 by our DFT code, boron has only two neighbours within 2 Å at 7 of 121 sites. The learned potential's fast quench often leaves such atoms, which a real glass needn't have. In r²SCAN+rVV10, cells with them typically have a harmonic mode at 1,800 to 2,100 cm⁻¹, which cells without them lack."]}, "run_times": ["r²SCAN+rVV10 relaxation, perturbation theory with a field and Allen–Feldman sums in our DFT code, 6 runs (97 to 104 atoms): 294 to 406 s each on 16 vCPUs (AMD EPYC)."]}